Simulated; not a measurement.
{"formula": "MoIr5", "space_group": "P-62m", "property": "relaxed structure and formation energy", "method": {"name": "r²SCAN", "program": "dft", "known_error": "On alloys and other crystals with few anions or none in our tests, it missed measured formation enthalpies by 0.05 eV per atom and volumes by 1.5% on average. Its competing phases and elements may have used any of our builds. Put on one zero, their energies agreed within 0.13 meV per atom in nine of ten, but about one magnetic run in fifty ended in another state."}, "notes": ["A learned potential took the relaxation's first steps, and DFT finished it. No distortion of lower symmetry was looked for, except any that an order of spins or orbitals brings, so the crystal may be unstable against one.", "The values with spin–orbit coupling rest on a further run, with no atom moved. All the others leave it out.", "The hull is built from a list of measured and predicted phases of these elements, in the same method. Most of those were relaxed by a learned potential and then loosely by DFT, which in a few left the potential's cell as it was.", "In our tests the cohesive energies of 22 transition metals missed by 0.4 eV per atom on average, and a compound carries its elements' errors in proportion.", "The states at the Fermi level are averaged over about 0.1 eV.", "A label such as Ir1 counts that element's sites, in the structure's order.", "The formation energy is relative to bcc Mo and fcc Ir."], "values": {"formation_energy_eV_per_atom": -0.202, "energy_above_hull_meV_per_atom": 38, "cohesive_energy_eV_per_atom": 7.08, "band_gap_eV": 0.0, "states_at_fermi_level_per_eV_per_atom": 0.68, "unenhanced_sommerfeld_coefficient_mJ_per_K2_per_mol_of_atoms": 1.61, "density_g_per_cm3": 20.38, "volume_Å3_per_atom": 14.35, "magnetic_order": "none", "formation_energy_with_spin_orbit_eV_per_atom": -0.197, "band_gap_with_spin_orbit_eV": 0.0, "states_at_fermi_level_with_spin_orbit_per_eV_per_atom": 0.68, "dimensions_of_bonding": 3, "is_polar": false, "nearest_neighbours_Å": {"Ir–Ir": 2.7, "Mo–Ir": 2.72}, "neighbours": {"Mo": "12 Ir (6 at 2.72 and 6 at 2.75 Å) [anticuboctahedron]", "Ir1": "9 Ir (6 at 2.70 and 3 at 2.75 Å) and 3 Mo at 2.75 Å [anticuboctahedron]", "Ir2": "10 Ir (4 at 2.70, 4 at 2.73 and 2 at 2.79 Å) and 2 Mo at 2.72 Å [anticuboctahedron]"}, "lowest_mixture_of_other_formulas": [{"formula": "MoIr8", "space_group": "I4/mmm", "share_of_atoms": 0.6, "formation_energy_eV_per_atom": -0.161, "structure_is_from": "OQMD"}, {"formula": "MoIr3", "space_group": "P6_3/mmc", "share_of_atoms": 0.4, "formation_energy_eV_per_atom": -0.36, "structure_is_from": "the Materials Project"}], "energy_above_that_mixture_meV_per_atom": 38}, "structure": {"cell": {"a": 4.766, "c": 4.378}, "sites": [["Mo", "1a", 0, 0, 0], ["Ir", "2c", "1/3", "2/3", 0], ["Ir", "3g", 0.3378, 0, 0.5]], "relaxed_in": "r²SCAN", "before_relaxation": {"source": "a calculated one from the Alexandria database", "space_group": "P-62m", "cell": {"a": 4.802, "c": 4.409}, "sites": [["Mo", "1a", 0, 0, 0], ["Ir", "2c", "1/3", "2/3", 0], ["Ir", "3g", 0.3385, 0, 0.5]]}}, "notes_on_the_results": {"notes": ["Another structure of this formula, one from Alexandria in space group Cmmm, lies 21 meV per atom below the crystal. That structure has a formation energy of −0.223 eV per atom and 14.4 Å³ per atom, and is listed with 6 atoms in its primitive cell. On its own mesh of k-points, that structure's gap is zero in r²SCAN.", "No lower state came from starting with parallel spins."]}, "run_times": {"relaxation_and_ground_state": ["The learned potential PET-MAD, first guess at the structure, which DFT may not use (6 atoms): 12 s on 4 vCPUs (AMD EPYC).", "r²SCAN single point, 5 runs (6 atoms): from 7 s (8×8×8 k-mesh, light settings) to 12 s (11×11×11 k-mesh) on 4 vCPUs (AMD EPYC), summing to 52 s.", "r²SCAN relaxation (6 atoms, 576 k-points, 5 steps): 11 s on 4 vCPUs (AMD EPYC).", "r²SCAN single point with band energies (6 atoms, 576 k-points, bands at 210 k-points): 17 s on 4 vCPUs (AMD EPYC).", "r²SCAN single point with density of states (6 atoms, 252 k-points, 2,016-point k-mesh for the density of states): 21 s on 4 vCPUs (Intel Xeon).", "r²SCAN+SOC single point with density of states (6 atoms, 252 k-points, 2,016-point k-mesh for the density of states): 12 s on 16 vCPUs (AMD EPYC).", "Together these used 11 vCPU-minutes."]}}